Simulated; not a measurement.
{"formula": "La2CF2", "space_group": "P-3m1", "property": "relaxed structure and formation energy", "method": {"name": "r²SCAN", "program": "dft", "known_error": "On oxides and halides in our tests, it missed measured formation enthalpies by 0.07 eV per atom and volumes by 1% on average. Its competing phases and elements may have used any of our builds. Put on one zero, their energies agreed within 0.13 meV per atom in nine of ten, but about one magnetic run in fifty ended in another state."}, "notes": ["A learned potential took the relaxation's first steps, and DFT finished it. No distortion of lower symmetry was looked for, except any that an order of spins or orbitals brings, so the crystal may be unstable against one.", "The hull is built from a list of measured and predicted phases of these elements, in the same method. Most of those were relaxed by a learned potential and then loosely by DFT, which in a few left the potential's cell as it was.", "The formation energy is relative to double hcp La, graphite and F₂ molecules.", "Our list of phases has no other structure of this formula, so none was compared."], "values": {"formation_energy_eV_per_atom": -2.545, "energy_above_hull_meV_per_atom": 4, "cohesive_energy_eV_per_atom": 5.99, "band_gap_eV": 1.04, "gap_is_direct": true, "least_direct_gap_eV": 1.04, "density_g_per_cm3": 5.97, "volume_Å3_per_atom": 18.24, "magnetic_order": "none", "dimensions_of_bonding": 3, "is_polar": false, "nearest_neighbours_Å": {"La–F": 2.55, "La–C": 2.72}, "neighbours": {"La": "4 F (3 at 2.55 and 1 at 2.66 Å) and 3 C at 2.72 Å", "C": "6 La at 2.72 Å", "F": "4 La (3 at 2.55 and 1 at 2.66 Å)"}, "shortest_distances_of_other_pairs_Å": {"La–La": 3.74}, "lowest_mixture_of_other_formulas": [{"formula": "La3CF5", "space_group": "C2/c", "share_of_atoms": 0.635, "formation_energy_eV_per_atom": -3.433, "structure_is_by_analogy": true}, {"formula": "La3C3F2", "space_group": "Cmcm", "share_of_atoms": 0.188, "formation_energy_eV_per_atom": -1.747, "structure_is_from": "our own calculations"}, {"formula": "La2C", "space_group": "R-3m", "share_of_atoms": 0.176, "formation_energy_eV_per_atom": -0.223, "structure_is_by_analogy": true}], "energy_above_that_mixture_meV_per_atom": 4}, "structure": {"cell": {"a": 3.948, "c": 6.756}, "sites": [["La", "2d", "1/3", "2/3", 0.219], ["C", "1a", 0, 0, 0], ["F", "2d", "1/3", "2/3", 0.6133]], "relaxed_in": "r²SCAN", "before_relaxation": {"source": "a calculated one from the Open Quantum Materials Database", "space_group": "P-3m1", "cell": {"a": 3.882, "c": 6.705}, "sites": [["La", "2d", "1/3", "2/3", 0.2186], ["C", "1a", 0, 0, 0], ["F", "2d", "1/3", "2/3", 0.6108]]}}, "notes_on_the_results": {"notes": ["Through its 3 C and 4 F, La shares edges with 12 La, and corners with 3 La.", "The relaxed crystal is itself among the listed phases, one built by analogy with a form of Gd₂CF₂.", "No moments survive from a start with parallel spins.", "The band gap is direct, at M.", "At its size, the gap in r²SCAN is typically 20 to 40% too narrow, by our tests, and can be under half the real one."]}, "run_times": {"relaxation_and_ground_state": ["The learned potential PET-MAD, first guess at the structure, which DFT may not use (5 atoms): 18 s on 4 vCPUs (AMD EPYC).", "r²SCAN single point, 2 runs (5 atoms): 6 s (450 k-points) and 7 s (144 k-points, spin-polarised) on 4 vCPUs (AMD EPYC).", "r²SCAN relaxation (5 atoms, 243 k-points, 6 steps): 9 s on 4 vCPUs (AMD EPYC).", "r²SCAN single point with band energies, 2 runs (5 atoms, 144 k-points): 6 s (bands at 6 k-points) and 10 s (bands at 78 k-points) on 4 vCPUs (AMD EPYC).", "Together these used 3.7 vCPU-minutes."]}}